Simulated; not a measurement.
{"formula": "ScCr2Pd9", "space_group": "P4/mmm", "property": "electric field gradients and quadrupole couplings", "method": {"name": "r²SCAN", "program": "our DFT code", "known_error": "In our tests on 74 crystals, none a known magnet or with a U, 83 quadrupole couplings lay typically 10% from the measured ones, but small ones can be far off, and in four salts with nearly degenerate d orbitals Fe's Mössbauer splittings were mostly 1.6 to 3 times too large."}, "notes": ["The gradients are for atoms at rest. Vzz is the tensor's principal value of largest size. A coupling is the size of eQVzz/h, for the isotope's tabulated quadrupole moment Q (Stone, IAEA, INDC(NDS)-0833, 2021). A site's number counts its element's sites in the structure's order.", "At Pd1, Pd2, Pd3 and Pd4, a coarser mesh of k-points may change the gradient by up to a quarter, or by 0.04 × 10²¹ V/m² where it is small.", "The gradients are those of the magnetic state, whose order, uneven filling of the orbitals or slight distortion can give a site a gradient or an asymmetry that the structure's symmetry forbids. Where it makes a site's atoms differ, the largest is given. An NQR line leaves out the hyperfine field of that order, which would split it.", "The remaining notes are on the crystal's structure and ground state.", "r²SCAN puts the magnetic metals Cr, Fe and Co too low in energy beside many of their compounds, so one that has been made can seem unstable, most of all where that element is among its competing phases.", "r²SCAN can give a metal moments that are too large, or that the real one lacks, and can choose the wrong order."], "caution": "Some of these results are doubtful; see the notes after them.", "values": {"sites": {"Sc": {"Vzz_1e21_V_per_m2": -0.11, "asymmetry": 0.0, "Vzz_axis": "along c", "isotope": "45Sc", "quadrupole_coupling_size_MHz": 0.598, "highest_NQR_line_MHz": 0.128}, "Cr": {"Vzz_1e21_V_per_m2": null}, "Pd1": {"Vzz_1e21_V_per_m2": -8.95, "asymmetry": 0.0, "isotope": "105Pd", "quadrupole_coupling_size_MHz": 143, "highest_NQR_line_MHz": 42.8}, "Pd2": {"Vzz_1e21_V_per_m2": -4.49, "asymmetry": 0.02, "isotope": "105Pd", "quadrupole_coupling_size_MHz": 71.6, "highest_NQR_line_MHz": 21.5}, "Pd3": {"Vzz_1e21_V_per_m2": -4.21, "asymmetry": 0.0, "isotope": "105Pd", "quadrupole_coupling_size_MHz": 67.2, "highest_NQR_line_MHz": 20.2}, "Pd4": {"Vzz_1e21_V_per_m2": -5.98, "asymmetry": 0.07, "isotope": "105Pd", "quadrupole_coupling_size_MHz": 95.4, "highest_NQR_line_MHz": 28.6}}}, "structure": {"cell": {"a": 3.92, "c": 11.781}, "sites": [["Sc", "1a", 0, 0, 0], ["Cr", "2g", 0, 0, 0.3372], ["Pd", "1c", 0.5, 0.5, 0], ["Pd", "2e", 0, 0.5, 0.5], ["Pd", "2h", 0.5, 0.5, 0.335], ["Pd", "4i", 0, 0.5, 0.1705]], "relaxed_in": "r²SCAN", "starting_structure": "a calculated one from the Alexandria database"}, "ground_state": {"method": "r²SCAN", "program": "our DFT code", "energy_above_hull_meV_per_atom": 3, "magnetic_order": "antiferromagnetic"}, "notes_on_the_results": {"notes": ["In 10²¹ V/m², Vzz comes out as −0.1 (asymmetry 0.00) at Cr. That isn't given as a value, since it changes much with the k-points.", "At Sc, a coarser mesh of k-points changes the gradient by 13%.", "The gradient at Pd1, Pd2, Pd3 and Pd4 is what is left of large parts that cancel. In our repeats of gradients over 0.3 × 10²¹ V/m² that passed our other checks, our DFT code's and VASP's sizes differed by over a quarter at 3 of 36 sites of Pd and 12 of 55 of Pt."]}, "run_times": {"this_property": ["Our DFT code, r²SCAN single point with electric field gradients, 2 runs (24 atoms, spin-polarised): 62 s (243 k-points) and 96 s (512 k-points) on 16 vCPUs (AMD EPYC)."]}}